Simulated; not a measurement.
{"formula": "KH3Se2O6", "space_group": "Pbcn", "property": "relaxed structure and ground state", "method": {"name": "B3LYP", "program": "dft", "in_general": "The crystal is relaxed with density functional theory in a plane-wave PAW code, using B3LYP, a hybrid functional that was fitted to molecules, with a fifth of exact exchange, with spin. DFT starts from a learned potential's guess (PET-MAD or PET-OMat) where that lies near the starting structure, and from the starting structure too where the guess goes far. A few collinear magnetic orders are tried wherever a moment survives, and the relaxation keeps the starting symmetry unless such an order lowers it. All this is at 0 K, for perfectly ordered crystals, without zero-point energy, spin–orbit coupling, a Hubbard U or long-range dispersion forces. Here r²SCAN relaxes each crystal first and searches its magnetic orders. B3LYP then relaxes it again on a coarser k-mesh, and its energy is corrected to the usual mesh by the change that r²SCAN shows between the two. In HSE06, where we tested it, that leaves an error of about 2 meV per atom in an insulator, and up to 20 in a metal. Where both functionals give a crystal no moments and a gap of over 0.15 eV, and r²SCAN shows that the coarser mesh displaces its structure, that is corrected in the same way.", "caveats": ["In the real crystal, the H of each of the shortest hydrogen bonds lies in one of two places at random. Here it lies midway between them."]}, "structure": {"cell": {"a": 16.597, "b": 6.564, "c": 6.595}, "sites": [["K", "4c", 0, 0.1913, 0.25], ["H", "4c", 0, 0.6207, 0.25], ["H", "8d", 0.1641, 0.0666, 0.54], ["Se", "8d", 0.1451, 0.2989, 0.7998], ["O", "8d", 0.0643, 0.3919, 0.6644], ["O", "8d", 0.104, 0.1062, 0.9279], ["O", "8d", 0.1979, 0.1759, 0.6021]], "relaxed_in": "B3LYP", "starting_structure": "a calculated one from the Materials Project", "before_relaxation": {"space_group": "Pbcn", "cell": {"a": 16.252, "b": 6.403, "c": 6.478}, "sites": [["K", "4c", 0, 0.1886, 0.25], ["H", "4c", 0, 0.6233, 0.25], ["H", "8d", 0.172, 0.0585, 0.531], ["Se", "8d", 0.1502, 0.308, 0.7908], ["O", "8d", 0.0634, 0.3866, 0.6491], ["O", "8d", 0.1112, 0.1091, 0.9328], ["O", "8d", 0.2069, 0.1785, 0.5914]]}}, "values": {"volume_Å3_per_atom": 14.97, "density_g_per_cm3": 2.74, "formation_energy_eV_per_atom": -1.04, "band_gap_eV": 6.67, "least_direct_gap_eV": 6.67, "magnetic_order": "none"}, "notes_on_the_results": {"notes": ["Relaxed KH₃Se₂O₆: space group Pbcn, 48 atoms in the primitive cell, 14.97 Å³ per atom, 2.74 g/cm³", "Neighbours: K has 8 O at 2.79 to 3.22 Å. H1 has 2 O at 1.21 Å (172° apart). H2 has 1 O at 1.00 Å, and faces 1 O at 1.68 Å (O–H···O 176°). Se has 3 O (1 at 1.67, 1 at 1.72 and 1 at 1.77 Å) [SeO₃ trigonal pyramid]. O1 has 1 H at 1.21 Å, 1 Se at 1.72 Å and 2 K at 2.99 and 3.22 Å. O2 has 1 Se at 1.67 Å and 2 K at 2.79 and 2.86 Å. O3 has 1 H at 1.00 Å and 1 Se at 1.77 Å.", "The strongest bonds, judged by their lengths, form layers, and the shortest contact between those is Se–O at 3.28 Å.", "Formation energy: −1.040 eV per atom, from bcc K (space group Im-3m), H₂ molecules, trigonal Se (space group P3_121) and O₂ molecules.", "Magnetism: no moments.", "r²SCAN had relaxed the crystal to 13.27 Å³ per atom.", "Band gap (B3LYP): 6.67 eV, direct, at Γ. On this structure r²SCAN's gap is 5.31 eV, and direct."]}, "run_times": {"this_calculation": ["The learned potential PET-MAD, first guess at the structure, which DFT may not use (48 atoms): 16 s on 4 vCPUs (AMD EPYC).", "r²SCAN single point, 2 runs (48 atoms): 12 s (60 k-points) and 38 s (18 k-points, spin-polarised) on 16 vCPUs (AMD EPYC).", "r²SCAN single point (48 atoms, 9 k-points): 22 s on 4 vCPUs (Intel Xeon).", "r²SCAN relaxation, 2 runs (48 atoms): 16 s (18 k-points, 9 steps) and 31 s (60 k-points, 2 steps) on 16 vCPUs (AMD EPYC).", "B3LYP relaxation (48 atoms, 9 k-points, 9 steps): 6.8 min on 16 vCPUs (Intel Xeon).", "r²SCAN single point with band energies, 3 runs (48 atoms, 18 k-points): from 8 s (bands at 7 k-points) to 19 s (bands at 36 k-points) on 16 vCPUs, summing to 41 s.", "B3LYP single point with band energies (48 atoms, 8 k-points, bands at 1 k-point): 43 s on 32 vCPUs (AMD EPYC).", "Together these used 2.8 vCPU-hours."]}}